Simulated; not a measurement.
{"series": "Capture at the (-1/-2) level of In_Ge in germanium, alone and with a neighbouring defect", "what_changes": "the neighbour", "about": "These values are gathered from the members' own records, and the series may have further members that aren't given here. A pair of members is compared in the methods that have both. The methods disagree on it if two put it in opposite orders, each by more than any stated margin, and it's otherwise too close to tell if one is within that margin. Signs are counted likewise. A percentage is null where the mean size is within the margin. Agreement between methods doesn't show that they're right.", "quantities": [{"quantity": "the level above the valence band, in eV", "methods_and_checks": ["DFT, in supercells of 120 to 224 sites, with the screened hybrid HSE06, r²SCAN with 1/ε∞ of exact exchange (DD-r²SCAN), the middle-range hybrid HISS and plain r²SCAN. Each has its own band edges and its own curves, along the line between the two charges' minima. A small v is a vacancy. HSE06's levels passed their lab check, missing 55 measured ones, mostly in Si, Ge and GaN, by 0.13 eV on average (10% of the gap), while HISS's and r²SCAN's failed it. HSE06's differences within a host missed by 0.14 eV, nearly their own mean size, its only three in oxides were about 0.4 eV too shallow, and no gate oxide or silicon nitride was checked."], "members": [{"member": "In_Ge–v_Ge", "note": "Its own record has further notes. In In_Ge–v_Ge(-1), In has left its site. In In_Ge–v_Ge(-2), In has left its site.", "HSE06": 0.4, "DD-r²SCAN": 0.38, "HISS": 0.47}, {"member": "Al_Ge–In_Ge", "note": "Its own record has further notes.", "HSE06": 0.44, "DD-r²SCAN": 0.41, "HISS": 0.6, "r²SCAN": 0.3}, {"member": "Ga_Ge–In_Ge", "note": "Its own record has further notes.", "HSE06": 0.42, "DD-r²SCAN": 0.38, "HISS": 0.55, "r²SCAN": 0.27}, {"member": "In_Ge–In_Ge", "note": "Its own record has further notes. It's outside the gap in r²SCAN.", "HSE06": 0.6, "DD-r²SCAN": 0.57, "HISS": 0.74, "r²SCAN": 0.45}], "agreement": {"margin": 0.03, "all methods": {"on_each_member's_sign": {"agree": 4, "disagree": 0}, "on_each_pair's_order": {"agree": 3, "disagree": 0, "too_close_to_tell": 3}}, "DD-r²SCAN against HSE06": {"on_each_member's_sign": {"agree": 4, "disagree": 0}, "on_each_pair's_order": {"agree": 3, "disagree": 0, "too_close_to_tell": 3}, "mean_difference": -0.03, "mean_absolute_difference_as_percent_of_the_mean_size": 6.5, "mean_absolute_difference_in_changes_between_members_as_percent_of_their_mean_size": 9.7}, "HISS against HSE06": {"on_each_member's_sign": {"agree": 4, "disagree": 0}, "on_each_pair's_order": {"agree": 4, "disagree": 0, "too_close_to_tell": 2}, "mean_difference": 0.125, "mean_absolute_difference_as_percent_of_the_mean_size": 26.9, "mean_absolute_difference_in_changes_between_members_as_percent_of_their_mean_size": 45.2}, "r²SCAN against HSE06": {"on_each_member's_sign": {"agree": 3, "disagree": 0}, "on_each_pair's_order": {"agree": 2, "disagree": 0, "too_close_to_tell": 1}, "mean_difference": -0.147, "mean_absolute_difference_as_percent_of_the_mean_size": 30.1, "mean_absolute_difference_in_changes_between_members_as_percent_of_their_mean_size": 5.6}}}, {"quantity": "the mean of the two charges' relaxation energies, in eV", "methods_and_checks": ["DFT, in supercells of 120 to 224 sites, with the screened hybrid HSE06, r²SCAN with 1/ε∞ of exact exchange (DD-r²SCAN), the middle-range hybrid HISS and plain r²SCAN. Each has its own band edges and its own curves, along the line between the two charges' minima. A small v is a vacancy. These missed their lab check: 20 in HSE06, mostly in GaN, were too large by 0.17 eV on average (53% of their mean), as an offset and not a factor, though changes within a host were good to 28%."], "members": [{"member": "In_Ge–v_Ge", "note": "Its own record has further notes. In In_Ge–v_Ge(-1), In has left its site. In In_Ge–v_Ge(-2), In has left its site."}, {"member": "Al_Ge–In_Ge", "note": "Its own record has further notes."}, {"member": "Ga_Ge–In_Ge", "note": "Its own record has further notes. HSE06's and DD-r²SCAN's rest on an extended curve."}, {"member": "In_Ge–In_Ge", "note": "Its own record has further notes."}]}, {"quantity": "the classical barrier to capturing an electron, in eV, where the level is in the gap and the curves give one under 2.5", "methods_and_checks": ["DFT, in supercells of 120 to 224 sites, with the screened hybrid HSE06, r²SCAN with 1/ε∞ of exact exchange (DD-r²SCAN), the middle-range hybrid HISS and plain r²SCAN. Each has its own band edges and its own curves, along the line between the two charges' minima. A small v is a vacancy. These missed their lab check: half of 16 in HSE06 were 0.12 to 2.3 eV where the measured activation energy is under 0.09, so a high one doesn't show that the real capture is slow."], "members": [{"member": "In_Ge–v_Ge", "note": "Its own record has further notes. In In_Ge–v_Ge(-1), In has left its site. In In_Ge–v_Ge(-2), In has left its site."}, {"member": "Al_Ge–In_Ge", "note": "Its own record has further notes.", "HSE06": 0.05, "DD-r²SCAN": 0.03, "HISS": 0.08, "r²SCAN": 0.0}, {"member": "Ga_Ge–In_Ge", "note": "Its own record has further notes.", "HSE06": 0.06, "DD-r²SCAN": 0.05}, {"member": "In_Ge–In_Ge", "note": "Its own record has further notes.", "HSE06": 0.0, "DD-r²SCAN": 0.0, "HISS": 0.03}]}, {"quantity": "the classical barrier to capturing a hole, in eV, where the level is in the gap and the curves give one under 2.5"}]}